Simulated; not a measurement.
{"formula": "Fe3Ir8", "space_group": "C2/m", "property": "relaxed structure and formation energy", "method": {"name": "r²SCAN", "program": "dft", "known_error": "On magnetic metals in our tests, it missed measured formation enthalpies by 0.08 eV per atom and volumes by 2% on average. Its competing phases and elements may have used one too. Put on one zero, their energies agreed within 0.13 meV per atom in nine of ten, but about one magnetic run in fifty ended in another state."}, "notes": ["A learned potential took the relaxation's first steps, and DFT finished it. No distortion of lower symmetry was looked for, except any that an order of spins or orbitals brings, so the crystal may be unstable against one.", "The values with spin–orbit coupling rest on a further run, with no atom moved and the spins started along c. All the others leave it out.", "The hull is built from a list of measured and predicted phases of these elements, in the same method. Most of those were relaxed by a learned potential and then loosely by DFT, which in a few left the potential's cell as it was.", "In our tests the cohesive energies of 22 transition metals missed by 0.4 eV per atom on average, and a compound carries its elements' errors in proportion.", "The states at the Fermi level are averaged over about 0.1 eV.", "A label such as Fe1 counts that element's sites, in the structure's order.", "The formation energy is relative to ferromagnetic bcc Fe and fcc Ir.", "Our list of phases has no other structure of this formula, so none was compared.", "r²SCAN puts the magnetic metals Cr, Fe and Co too low in energy beside many of their compounds, so one that has been made can seem unstable, most of all where that element is among its competing phases. In our tests, the formation energies of CoSb, Co₂P, Zr₂Co, HfCo₂, FeGe, FeSi and Cr₃Si lay about 0.1 to 0.2 eV per atom above measured ones, but those of Pt's alloys with Cr or Fe (CrPt₃, FePt, FePt₃ and Fe₃Pt) lay about as far below.", "r²SCAN can give a metal moments that are too large, or that the real one lacks, and can choose the wrong order."], "structure": {"cell": {"a": 8.487, "b": 3.79, "c": 9.718, "beta": 105.17}, "sites": [["Fe", "2a", 0, 0, 0], ["Fe", "4i", 0.0889, 0, 0.637], ["Ir", "4i", 0.1824, 0, 0.2736], ["Ir", "4i", 0.2735, 0, 0.909], ["Ir", "4i", 0.3629, 0, 0.5448], ["Ir", "4i", 0.4544, 0, 0.1819]], "relaxed_in": "r²SCAN", "before_relaxation": {"source": "a calculated one from the Alexandria database", "space_group": "C2/m", "cell": {"a": 8.523, "b": 3.807, "c": 9.762, "beta": 105.24}, "sites": [["Fe", "2a", 0, 0, 0], ["Fe", "4i", 0.0892, 0, 0.6344], ["Ir", "4i", 0.1813, 0, 0.2729], ["Ir", "4i", 0.2734, 0, 0.9076], ["Ir", "4i", 0.3646, 0, 0.5447], ["Ir", "4i", 0.4538, 0, 0.1822]]}}, "values": {"formation_energy_eV_per_atom": -0.095, "energy_above_hull_meV_per_atom": 27, "cohesive_energy_eV_per_atom": 6.55, "band_gap_eV": 0.0, "states_at_fermi_level_per_eV_per_atom": 0.68, "unenhanced_sommerfeld_coefficient_mJ_per_K2_per_mol_of_atoms": 1.6, "density_g_per_cm3": 18.77, "volume_Å3_per_atom": 13.71, "magnetic_order": "ferrimagnetic", "kind_of_order_is_decided_in_this_method": true, "net_moment_μB_per_formula_unit": 3.18, "formation_energy_with_spin_orbit_eV_per_atom": -0.098, "band_gap_with_spin_orbit_eV": 0.0, "states_at_fermi_level_with_spin_orbit_per_eV_per_atom": 0.7, "dimensions_of_bonding": 3, "is_polar": false, "nearest_neighbours_Å": {"Fe–Ir": 2.66, "Ir–Ir": 2.67}, "neighbours": {"Fe1": "12 Ir (4 at 2.68, 6 at 2.69 and 2 at 2.70 Å) [cuboctahedron]", "Fe2": "11 Ir at 2.66 to 2.70 Å and 1 Fe at 2.69 Å [cuboctahedron]", "Ir1": "4 Fe (1 at 2.66, 2 at 2.69 and 1 at 2.70 Å) and 8 Ir (4 at 2.68 and 4 at 2.69 Å) [cuboctahedron]", "Ir2": "4 Fe (2 at 2.68, 1 at 2.69 and 1 at 2.70 Å) and 8 Ir (1 at 2.68 and 7 at 2.69 Å) [cuboctahedron]", "Ir3": "7 Ir at 2.67 to 2.70 Å and 5 Fe (2 at 2.68, 2 at 2.69 and 1 at 2.70 Å) [cuboctahedron]", "Ir4": "4 Fe (2 at 2.68 and 2 at 2.69 Å) and 8 Ir (2 at 2.68, 5 at 2.69 and 1 at 2.70 Å) [cuboctahedron]"}, "lowest_mixture_of_other_formulas": [{"formula": "FeIr7", "space_group": "Fm-3m", "share_of_atoms": 0.606, "formation_energy_eV_per_atom": -0.071, "structure_is_from": "Alexandria"}, {"formula": "FeIr", "space_group": "Pm-3m", "share_of_atoms": 0.394, "formation_energy_eV_per_atom": -0.2, "structure_is_by_analogy": true}], "energy_above_that_mixture_meV_per_atom": 27}, "notes_on_the_results": {"notes": ["The relaxed crystal is itself among the listed phases, one from Alexandria."]}, "run_times": {"relaxation_and_ground_state": ["The learned potential PET-OMat, first guess at the structure, which DFT may not use (11 atoms): 10 s on 4 vCPUs (Intel Xeon).", "r²SCAN single point, 8 runs (11 atoms): from 6 s (72 k-points, spin-polarised) to 2.5 min (405 k-points, spin-polarised, light settings) on 4 vCPUs, summing to 6.9 min.", "r²SCAN single point, 10 runs (spin-polarised): from 15 s (22 atoms, 192 k-points, light settings) to 46 s (22 atoms, 200 k-points, light settings) on 16 vCPUs, summing to 5.3 min.", "r²SCAN single point, 2 runs (22 atoms, 192 k-points, spin-polarised, light settings): 3 to 4 s each on one H100 GPU.", "r²SCAN relaxation (11 atoms, 288 k-points, spin-polarised, 5 steps): 4 s on one H100 GPU.", "r²SCAN relaxation, 3 runs (spin-polarised): from 17 s (11 atoms, 288 k-points, 4 steps) to 24 s (22 atoms, 144 k-points, 5 steps) on 16 vCPUs (AMD EPYC), summing to 65 s.", "r²SCAN single point with band energies (11 atoms, 588 k-points, bands at 448 k-points, spin-polarised): 76 s on 16 vCPUs (Intel Xeon).", "r²SCAN single point with density of states (11 atoms, 144 k-points, 1,152-point k-mesh for the density of states, spin-polarised): 48 s on 4 vCPUs (AMD EPYC 9R45).", "r²SCAN+SOC single point with density of states (11 atoms, 144 k-points, 1,152-point k-mesh for the density of states): 3.9 min on 16 vCPUs (AMD EPYC).", "Together these used 3.6 vCPU-hours and 11 s of an H100."]}}